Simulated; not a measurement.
{"formula": "K6HgS4", "space_group": "P6_3mc", "property": "orbital make-up of the electronic states", "method": {"name": "r²SCAN+rVV10, with Löwdin's projections of the states", "program": "our DFT code", "known_error": "In our tests on 61 crystals, our DFT code and VASP agreed within 0.05 eV on a centre and 1 point on a share nine times in ten, but another choice of orbitals often changes a share by 10 to 60% of itself, and typically moves a centre by 0.1 eV, or by 0.3 for an early metal's d and 0.7 for a metal's p."}, "notes": ["Our DFT code projects the states on free atoms' orbitals, made orthogonal by Löwdin's method, and our own script averages over energy, so counts and shares are approximate.", "A shell's centre is the mean energy of the middle 80% of its filled states, over all its element's atoms, and its marks are the means around their 10% and 90% points. Its count includes its share of the bonds, so a formally empty shell has one too.", "Energies are from the valence-band top, and states are counted down to −17 eV. A shell may have gaps between its marks, so its centre is a mean and needn't be a level. Weight in a distant band can pull a mark far out, and the centre too.", "The shares of the highest filled and the lowest empty state are means over any states that are degenerate with them. Those within 0.3 eV can differ, since a flatter band nearby can outweigh that state.", "These states are calculated without spin–orbit coupling, which would split Hg 5d.", "The remaining notes are on the crystal's structure and ground state.", "The gap in r²SCAN+rVV10 is typically 20 to 30% too narrow, by our tests."], "caution": "Some of these results are doubtful; see the notes after them.", "structure": {"cell": {"a": 9.967, "c": 7.567}, "sites": [["K", "6c", 0.1489, 0.8511, 0], ["K", "6c", 0.4731, 0.5269, 0.3257], ["Hg", "2b", "1/3", "2/3", 0.7007], ["S", "2b", "1/3", "2/3", 0.0481], ["S", "6c", 0.1897, 0.8103, 0.5983]], "relaxed_in": "r²SCAN+rVV10", "starting_structure": "a measured one from the Crystallography Open Database"}, "values": {"filled_shells": {"K 3p": {"electrons_per_atom": 6.0, "centre_eV": -13.27, "lower_mark_eV": -13.5, "upper_mark_eV": -13.1}, "Hg 5d": {"electrons_per_atom": 10.0, "centre_eV": -5.71, "lower_mark_eV": -5.8, "upper_mark_eV": -4.9}, "S 3p": {"electrons_per_atom": 5.3, "centre_eV": -0.79, "lower_mark_eV": -2.4, "upper_mark_eV": -0.2}}, "shares_within_0.3_eV_of_the_valence_band_top_percent": {"S 3p": 91, "Hg 5d": 5, "the rest": 4}, "shares_within_0.3_eV_of_the_conduction_band_bottom_percent": {"S 3p": 14, "the rest": 86}, "shares_of_the_highest_filled_state_percent": {"S 3p": 93, "Hg 5d": 4, "the rest": 3}, "shares_of_the_lowest_empty_state_percent": {"S 3p": 9, "the rest": 91}}, "ground_state": {"method": "r²SCAN+rVV10", "program": "our DFT code", "energy_above_hull_meV_per_atom": 0, "magnetic_order": "none"}, "notes_on_the_results": {"notes": ["The highest energy at which K 3p holds most of the states is −13.02 eV, and the next band begins 1.85 eV above that.", "The rest of the states lies in shells that aren't named, such as most elements' outer s, or in no orbital, as between the atoms. At the conduction-band bottom it is so large that the named shells are a poor description. Most metals' empty p shells aren't projected on, so their neighbours' counts and shares take in part of that weight."]}, "run_times": {"this_property": ["Our DFT code, r²SCAN+rVV10 single point with density of states (22 atoms, 36 k-points, 392-point k-mesh for the density of states): 63 s on 16 vCPUs (AMD EPYC)."]}}